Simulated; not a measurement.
{"formula": "HfS", "space_group": "P-6m2", "property": "optical response and colour of a metal", "method": {"name": "r²SCAN", "program": "dft", "known_error": "In our tests on 21 metals, its reflectance near 633 nm missed the measured one by 4 percentage points in the median, but by 19 to 28 in copper, TiN and AuAl₂, and in an earlier test by 38 in VN."}, "notes": ["The spectrum is that of independent particles, without local fields or spin–orbit coupling. The free electrons' damping isn't calculated, but taken as 0.1 eV. The transitions between bands are smeared by 0.1 eV, and their lifetimes, which would smooth peaks and dips, are left out.", "A reflectance is a flat surface's at normal incidence, and the colour is that of its mirror reflection in daylight. They and ε are means over polarisations. The film is free-standing and has that mean ε, and the sunlight is AM1.5G. The sphere is far smaller than the wavelength, and a value for a range is a mean over photon energy."], "caution": "Some of these results are doubtful; see the notes after them.", "structure": {"cell": {"a": 3.393, "c": 3.435}, "sites": [["Hf", "1a", 0, 0, 0], ["S", "1d", "1/3", "2/3", 0.5]], "relaxed_in": "r²SCAN", "starting_structure": "a calculated one from the Materials Project"}, "values": {"unscreened_plasma_energy_of_free_electrons_eV": null, "polarisation_of_plasmon_and_onset": "none, as they are those of the mean ε", "lowest_plasmon_eV": null, "interband_onset_eV": null, "reflectance_percent": {"450 nm": 44, "550 nm": 48, "633 nm": 51, "650 nm": 50}, "permittivity_at_633_nm": {"ε1": 13, "ε2": 22}, "interband_ε2": {"0.5 eV": 16, "0.75 eV": 13, "1 eV": 13, "1.25 eV": 15, "1.5 eV": 17, "2 eV": 22, "3 eV": 15, "5 eV": 5.7}, "colour_CIELAB": {"L*": 75, "a*": 1, "b*": 4, "C*": 4}, "sunlight_absorbed_by_an_opaque_piece_percent": 53, "daylight_through_a_10_nm_film_percent": 23, "width_of_hyperbolic_range_eV": 0.0, "absorption_of_a_small_sphere_in_water_um2_per_um3": {"400 to 700 nm": 11, "700 to 1350 nm": 2.9}, "mean_interband_ε2_from_800_to_2500_nm": 14}, "ground_state": {"method": "r²SCAN", "program": "dft", "energy_above_hull_meV_per_atom": 0, "magnetic_order": "none"}, "notes_on_the_results": {"notes": ["In this method it is a semimetal, whose few free carriers depend on how the Fermi level is smeared. Their plasma energy comes out about 1.0 eV (0.9 across c and 1.2 along c), which is too rough to count as a value, and the plasmon gets none either.", "Up to 8 eV, the mean ε₂ of the transitions between bands has local peaks of 22 at 2.0 eV and 13 at 6.4 eV. It is already over 1 at 0.3 eV, the lowest energy that is looked at, so no onset is given.", "At 633 nm, depending on the polarisation, it reflects 52% across c and 47% along c, a contrast of 5 points.", "Between 0.5 and 5 eV, a small sphere of it in water absorbs with its most prominent peak at 4.39 eV, where its cross-section for each volume is 43 μm² per μm³ and ε is 1.5 + 6.9i for the polarisation that absorbs most. The sphere's plasmon needs ε₁ near −3.5 and a small ε₂.", "From 7.04 eV to 7.81 eV, ε₁ is negative for one polarisation and positive for another, and that is the widest of several such stretches. But to count as hyperbolic it has to be larger in size than ε₂ in both, and no such range is 0.05 eV wide. Within that stretch it comes nearest at 7.56 eV, where ε is −1.5 + 9.9i across c and 1.0 + 8.9i along c."]}, "run_times": {"this_property": ["r²SCAN single point with independent-particle optics (2 atoms, 13×13×13 k-mesh, 16 empty bands): 6.0 min on 4 vCPUs (AMD EPYC)."]}}